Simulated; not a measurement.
{"formula": "YCoAl", "space_group": "Pnma", "property": "Bader charges", "method": {"name": "r²SCAN, with Bader's analysis of the density", "program": "our DFT code", "known_error": "In our tests on over 100 crystals, our DFT code's and VASP's mean charges of an element differed by 0.01 e in the median, and by about 0.3 e at most, in perchlorates, where our DFT code's match a calculation with all the electrons."}, "notes": ["A Bader charge is not an oxidation state: in a salt it's usually smaller, and in an alloy it also counts how the atoms share the space.", "Our own script averages the atoms' charges, and gives any maximum of the density on a bond between two like atoms of a non-metal or metalloid to those atoms.", "Electrons between the atoms, as in an electride, count as an atom's unless the density has a maximum there.", "The remaining notes are on the crystal's structure and ground state.", "r²SCAN puts the magnetic metals Cr, Fe and Co too low in energy beside many of their compounds, so one that has been made can seem unstable, most of all where that element is among its competing phases."], "caution": "The crystal's structure or ground state is in some doubt; see the notes after the results.", "values": {"mean_charges_e": {"Y": 1.51, "Co": -2.14, "Al": 0.64}, "mean_basin_volumes_Å3": {"Y": 15.6, "Co": 24.5, "Al": 13.8}}, "structure": {"cell": {"a": 6.736, "b": 4.056, "c": 7.885}, "sites": [["Y", "4c", 0.0311, 0.25, 0.1766], ["Co", "4c", 0.2719, 0.25, 0.8698], ["Al", "4c", 0.1362, 0.25, 0.5533]], "relaxed_in": "r²SCAN", "starting_structure": "a calculated one from the Open Quantum Materials Database"}, "ground_state": {"method": "r²SCAN", "program": "our DFT code", "energy_above_hull_meV_per_atom": 37, "magnetic_order": "antiferromagnetic"}, "notes_on_the_results": {"notes": ["The remaining notes are on the crystal's structure and ground state.", "Another structure of this formula, one built by analogy with a form of YCoGa, in space group Pnma too but with its atoms arranged differently, lies 32 meV per atom below the crystal.", "Only some starts reach its moments, and DFT often gives such a metal moments that the real one lacks, so this one's may not be real.", "In its magnetic order, a distortion shifts atoms by up to 0.01 Å, which is averaged out in the structure that is given."]}, "run_times": {"this_property": ["Our DFT code, r²SCAN single point with Bader charges (24 atoms, 252 k-points, spin-polarised): 90 s on 16 vCPUs (AMD EPYC)."]}}